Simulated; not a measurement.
{"material": "amorphous B₀.₉Ca₀.₁O₁.₄₅ on GaSb", "family": "amorphous insulators on silicon, germanium and other cubic channels", "design": {"channel": "GaSb", "host": "B", "guest": "Ca", "share": 0.1, "nitrogen": 0}, "what": "one periodic stack of amorphous B₀.₉Ca₀.₁O₁.₄₅ and GaSb(001), with two interfaces", "formula": "Ca8Ga48B72O128Sb40", "method": "A stack is periodic, with two abrupt interfaces on GaSb(001), and has no native oxide, interlayer, hydrogen or fixed charge. Both of the channel's faces end in Ga. The insulator has just enough extra anions to take the electrons of the faces' cut bonds. The insulator was melted and quenched between the faces by the learned potential PET-MAD, with every mass set to 25 u, under restraints that keep the channel whole, its back bonds free of anions, the anions apart and the film unpolarised. Then r²SCAN relaxed it for up to about eight steps at one k-point, with the channel's inner planes held, and lined up the two sides by the potentials at their atoms. The insulator's edges are medians over 6 cells of the glass alone, which PET-MAD quenched and r²SCAN relaxed. They are from PBE0 with 1/ε∞ of exact exchange, in one snapshot of PET-MAD's zero-point and 300 K vibrations. The channel's edges are HSE06's at r²SCAN's lattice, with the valence edge raised as spin–orbit coupling raises r²SCAN's. The code is our DFT code, but for the channel's lattice and spin–orbit shift and the glass's ε∞, which are VASP's.", "check_against_measurements": {"summary": "This method failed its check, against internal photoemission from one group on 12 channels and photoemission from seven groups on silicon. Between channels, a change in the insulator's conduction edge over the channel's valence edge was 0.68 eV off (root mean square), where 0.5 was allowed and predicting no change gives 0.70. A change of insulator was 0.69 eV off for electrons, against 0.64, and 0.87 for holes, against 0.92. Without silica, both were about twice as far off as predicting no change. Against internal photoemission, the conduction edges of insulators other than silica lay 0.5 eV too low on silicon, on average, and 0.5 eV too high on germanium. Barriers for holes were 0.7 eV too high on average, and Al₂O₃'s and HfO₂'s on silicon 0.9 to 2.3 eV too high. Nine of the alloy channels weren't compared, SiGe among them. The channel's gap, which the barrier for electrons subtracts, is unchecked, as are the density, the permittivity and the bonds.", "properties": {}}, "caveats": ["The potential feels no long-range field, and it sets where the ions near the interface end up, and so the interface's dipole. Melting eight pairs again in r²SCAN moved their mean barriers by up to 0.7 eV, and the standard errors leave that out.", "A stack has a gap if r²SCAN gives it over 0.3 eV at its one k-point. The others are averaged in, and the mean is unsound if they are the majority.", "By our own rule, a cell is partly crystallised if its cations' strongest Bragg peak is over half a perfect crystal's. Glassy ones have 0.15 to 0.4 of it, and some lie between.", "The hybrid's gaps of these glasses can miss those of real films by about 2 eV either way. Silica's is 9.9 eV against a measured 8.9 (Afanas'ev and Stesmans, 2000)."], "this_stack": {"electron_barrier_ev": 3.295, "hole_barrier_ev": 5.661, "r2scan_gap_at_one_k_point_ev": 1.189}, "mean_of_all_stacks": {"electron_barrier_ev": 3.424, "hole_barrier_ev": 5.532, "percent_with_a_gap": 90.0}, "partly_crystallised": false, "strongest_bragg_peak_of_the_cations": 0.099, "mean_atom_of_the_channel_faces": {"bonds_to_insulator_anions": 2.125, "bonds_to_insulator_cations": 0.0, "bonds_along_the_face": 0.0, "share_with_under_four_bonds": 0.0}, "largest_force_left_ev_angstrom": 0.102, "quench_ps": 13.8, "structure_from_learned_potential": {"lattice_angstrom": [[12.272, 0.0, 0.0], [0.0, 12.272, 0.0], [0.0, 0.0, 37.828]], "sites_fractional": [["Ga", 0.0145, 0.0177, 0.3993], ["Ga", 0.2687, 0.229, 0.4164], ["Ga", 0.9825, 0.4777, 0.3973], ["Ga", 0.261, 0.769, 0.4006], ["Ga", 0.5386, 0.024, 0.4083], ["Ga", 0.7638, 0.2922, 0.4068], ["Ga", 0.5178, 0.5254, 0.4067], ["Ga", 0.7346, 0.7162, 0.4037], ["Sb", 0.1356, 0.3569, 0.3685], ["Sb", 0.387, 0.1245, 0.3677], ["Sb", 0.1293, 0.8825, 0.3605], ["Sb", 0.3749, 0.6247, 0.3652], ["Sb", 0.6191, 0.3808, 0.364], ["Sb", 0.8711, 0.1394, 0.3669], ["Sb", 0.6307, 0.8724, 0.368], ["Sb", 0.8818, 0.6293, 0.3616], ["Ga", 0.0021, 0.2526, 0.325], ["Ga", 0.2588, 0.0067, 0.3241], ["Ga", 0.0057, 0.7547, 0.3227], ["Ga", 0.2469, 0.4946, 0.3265], ["Ga", 0.5006, 0.2506, 0.3246], ["Ga", 0.7517, 0.0018, 0.3266], ["Ga", 0.5021, 0.7513, 0.3257], ["Ga", 0.7501, 0.501, 0.3241], ["Sb", 0.125, 0.125, 0.2839], ["Sb", 0.375, 0.375, 0.2839], ["Sb", 0.125, 0.625, 0.2839], ["Sb", 0.375, 0.875, 0.2839], ["Sb", 0.625, 0.125, 0.2839], ["Sb", 0.875, 0.375, 0.2839], ["Sb", 0.625, 0.625, 0.2839], ["Sb", 0.875, 0.875, 0.2839], ["Ga", 0.0, 0.0, 0.2433], ["Ga", 0.25, 0.25, 0.2433], ["Ga", 0.0, 0.5, 0.2433], ["Ga", 0.25, 0.75, 0.2433], ["Ga", 0.5, 0.0, 0.2433], ["Ga", 0.75, 0.25, 0.2433], ["Ga", 0.5, 0.5, 0.2433], ["Ga", 0.75, 0.75, 0.2433], ["Sb", 0.125, 0.375, 0.2028], ["Sb", 0.375, 0.125, 0.2028], ["Sb", 0.125, 0.875, 0.2028], ["Sb", 0.375, 0.625, 0.2028], ["Sb", 0.625, 0.375, 0.2028], ["Sb", 0.875, 0.125, 0.2028], ["Sb", 0.625, 0.875, 0.2028], ["Sb", 0.875, 0.625, 0.2028], ["Ga", 0.0, 0.25, 0.1622], ["Ga", 0.25, 0.0, 0.1622], ["Ga", 0.0, 0.75, 0.1622], ["Ga", 0.25, 0.5, 0.1622], ["Ga", 0.5, 0.25, 0.1622], ["Ga", 0.75, 0.0, 0.1622], ["Ga", 0.5, 0.75, 0.1622], ["Ga", 0.75, 0.5, 0.1622], ["Sb", 0.125, 0.125, 0.1217], ["Sb", 0.375, 0.375, 0.1217], ["Sb", 0.125, 0.625, 0.1217], ["Sb", 0.375, 0.875, 0.1217], ["Sb", 0.625, 0.125, 0.1217], ["Sb", 0.875, 0.375, 0.1217], ["Sb", 0.625, 0.625, 0.1217], ["Sb", 0.875, 0.875, 0.1217], ["Ga", 0.9922, 0.0079, 0.083], ["Ga", 0.2499, 0.2431, 0.0803], ["Ga", 0.0008, 0.5003, 0.0813], ["Ga", 0.2493, 0.7476, 0.0818], ["Ga", 0.506, 0.9947, 0.0814], ["Ga", 0.7563, 0.2384, 0.0814], ["Ga", 0.5043, 0.4975, 0.0835], ["Ga", 0.7492, 0.7466, 0.08], ["Sb", 0.1162, 0.3688, 0.0399], ["Sb", 0.3761, 0.1121, 0.0423], ["Sb", 0.1205, 0.881, 0.046], ["Sb", 0.3846, 0.6246, 0.0443], ["Sb", 0.6263, 0.3701, 0.0452], ["Sb", 0.8886, 0.1324, 0.0395], ["Sb", 0.6231, 0.8673, 0.0381], ["Sb", 0.8807, 0.626, 0.0397], ["Ga", 0.9878, 0.3088, 0.9863], ["Ga", 0.2672, 0.9663, 0.004], ["Ga", 0.9868, 0.7835, 0.0035], ["Ga", 0.2765, 0.4775, 0.01], ["Ga", 0.4881, 0.2569, 0.0071], ["Ga", 0.7634, 0.9947, 0.0041], ["Ga", 0.466, 0.7719, 0.9997], ["Ga", 0.7585, 0.4841, 0.0057], ["O", 0.3492, 0.5322, 0.8459], ["Ca", 0.3079, 0.9583, 0.8018], ["B", 0.566, 0.5796, 0.5343], ["O", 0.8751, 0.2597, 0.8441], ["B", 0.9541, 0.0271, 0.8944], ["B", 0.9571, 0.243, 0.4932], ["O", 0.0431, 0.3938, 0.9502], ["O", 0.0398, 0.0831, 0.8795], ["O", 0.0334, 0.2594, 0.9055], ["O", 0.8725, 0.4692, 0.5483], ["O", 0.7911, 0.6962, 0.4496], ["O", 0.2764, 0.3688, 0.9369], ["O", 0.6485, 0.1134, 0.4274], ["B", 0.1785, 0.0706, 0.4503], ["O", 0.3629, 0.8624, 0.4193], ["B", 0.1132, 0.6587, 0.874], ["O", 0.1403, 0.3734, 0.6347], ["O", 0.5236, 0.5004, 0.4562], ["O", 0.2151, 0.6681, 0.8603], ["O", 0.3248, 0.2963, 0.8054], ["O", 0.0588, 0.7658, 0.7248], ["O", 0.0904, 0.4163, 0.7643], ["B", 0.83, 0.7493, 0.4785], ["B", 0.0545, 0.3647, 0.9164], ["O", 0.367, 0.3539, 0.992], ["O", 0.7309, 0.4023, 0.6596], ["O", 0.6703, 0.0803, 0.9794], ["O", 0.3014, 0.2099, 0.7486], ["B", 0.1091, 0.5113, 0.4645], ["O", 0.6587, 0.0826, 0.5945], ["B", 0.2814, 0.0504, 0.8873], ["O", 0.6463, 0.5998, 0.4108], ["O", 0.9777, 0.0208, 0.7386], ["O", 0.8229, 0.3854, 0.6026], ["O", 0.7932, 0.6436, 0.814], ["B", 0.2838, 0.4807, 0.9372], ["B", 0.8883, 0.0194, 0.7537], ["Ca", 0.7957, 0.577, 0.7492], ["B", 0.3638, 0.4878, 0.8784], ["O", 0.0972, 0.7118, 0.906], ["Ca", 0.2692, 0.7251, 0.943], ["B", 0.2893, 0.1119, 0.7297], ["Ca", 0.4172, 0.0931, 0.5004], ["O", 0.2586, 0.543, 0.9657], ["B", 0.7618, 0.047, 0.8041], ["Ca", 0.6564, 0.3373, 0.792], ["O", 0.2158, 0.0203, 0.9622], ["B", 0.7322, 0.6187, 0.6181], ["B", 0.6065, 0.261, 0.4628], ["B", 0.1067, 0.5223, 0.7535], ["B", 0.2924, 0.5667, 0.7711], ["O", 0.3959, 0.5334, 0.7689], ["Ca", 0.1333, 0.9241, 0.7299], ["O", 0.7842, 0.4614, 0.796], ["B", 0.2979, 0.267, 0.5636], ["B", 0.7362, 0.6779, 0.529], ["O", 0.543, 0.6337, 0.5641], ["O", 0.5675, 0.8546, 0.9212], ["O", 0.3945, 0.8697, 0.8435], ["B", 0.246, 0.114, 0.9474], ["O", 0.1259, 0.6035, 0.4838], ["B", 0.7582, 0.3493, 0.63], ["O", 0.5962, 0.5081, 0.7575], ["O", 0.5133, 0.2329, 0.8884], ["B", 0.4568, 0.4944, 0.4848], ["O", 0.7736, 0.5935, 0.6501], ["B", 0.2909, 0.4173, 0.4585], ["B", 0.8975, 0.1642, 0.9403], ["O", 0.932, 0.9238, 0.8837], ["O", 0.0073, 0.4953, 0.448], ["O", 0.8917, 0.0701, 0.9205], ["B", 0.9389, 0.33, 0.825], ["B", 0.6047, 0.1298, 0.9555], ["O", 0.3287, 0.9093, 0.4803], ["O", 0.2625, 0.0729, 0.8516], ["O", 0.2656, 0.1229, 0.6938], ["O", 0.8627, 0.8542, 0.4784], ["O", 0.5814, 0.077, 0.8593], ["O", 0.8522, 0.4964, 0.699], ["O", 0.5551, 0.0626, 0.5398], ["B", 0.2253, 0.208, 0.6754], ["O", 0.4866, 0.4608, 0.7148], ["O", 0.4785, 0.3568, 0.7712], ["B", 0.588, 0.5037, 0.72], ["O", 0.0345, 0.5959, 0.8583], ["B", 0.3071, 0.3057, 0.9645], ["B", 0.7281, 0.0667, 0.4483], ["O", 0.3375, 0.3496, 0.435], ["O", 0.6863, 0.3195, 0.4503], ["O", 0.0188, 0.5906, 0.7511], ["O", 0.1884, 0.6875, 0.4329], ["O", 0.6854, 0.552, 0.97], ["O", 0.7454, 0.6889, 0.8728], ["B", 0.5685, 0.1352, 0.8898], ["B", 0.4303, 0.3291, 0.802], ["O", 0.6483, 0.5694, 0.9091], ["O", 0.1734, 0.7921, 0.4866], ["B", 0.2757, 0.2223, 0.7828], ["B", 0.221, 0.3092, 0.6223], ["O", 0.7085, 0.5099, 0.8518], ["B", 0.6713, 0.1944, 0.6005], ["O", 0.425, 0.3973, 0.8837], ["O", 0.2677, 0.1345, 0.4567], ["O", 0.1363, 0.2248, 0.8534], ["O", 0.9439, 0.3043, 0.524], ["O", 0.3316, 0.21, 0.5395], ["O", 0.7743, 0.9704, 0.4372], ["B", 0.9276, 0.4011, 0.4569], ["B", 0.93, 0.4195, 0.7022], ["O", 0.8387, 0.3705, 0.9806], ["B", 0.4488, 0.8524, 0.5719], ["O", 0.0749, 0.7419, 0.9654], ["O", 0.6704, 0.5423, 0.7005], ["O", 0.6875, 0.9196, 0.8769], ["O", 0.96, 0.2996, 0.7909], ["O", 0.7005, 0.7494, 0.5537], ["O", 0.4941, 0.5106, 0.5187], ["B", 0.0938, 0.3489, 0.667], ["B", 0.895, 0.4034, 0.5209], ["O", 0.5469, 0.8241, 0.5815], ["O", 0.8634, 0.8042, 0.8399], ["O", 0.1571, 0.8801, 0.7865], ["O", 0.9159, 0.7543, 0.9289], ["O", 0.6817, 0.9788, 0.8176], ["O", 0.8584, 0.0664, 0.8276], ["O", 0.9747, 0.297, 0.462], ["B", 0.3901, 0.9138, 0.4494], ["O", 0.2057, 0.1509, 0.7994], ["O", 0.9743, 0.4255, 0.8392], ["B", 0.8016, 0.7158, 0.8424], ["Ca", 0.7141, 0.5192, 0.4619], ["O", 0.6679, 0.5936, 0.5177], ["O", 0.7739, 0.5694, 0.5877], ["O", 0.0031, 0.4041, 0.6757], ["Ca", 0.6992, 0.9386, 0.5575], ["B", 0.164, 0.6975, 0.4676], ["O", 0.2532, 0.1284, 0.9112], ["O", 0.8195, 0.0327, 0.5313], ["B", 0.6854, 0.5092, 0.9373], ["O", 0.8751, 0.8669, 0.9801], ["O", 0.017, 0.7455, 0.7871], ["B", 0.0298, 0.4849, 0.8632], ["B", 0.6488, 0.9896, 0.8519], ["O", 0.14, 0.2699, 0.6881], ["O", 0.8176, 0.2416, 0.9331], ["O", 0.533, 0.2102, 0.9644], ["B", 0.2165, 0.8915, 0.4788], ["B", 0.8289, 0.173, 0.8266], ["O", 0.4783, 0.9817, 0.4512], ["O", 0.3298, 0.9568, 0.8971], ["O", 0.7242, 0.4053, 0.93], ["B", 0.5952, 0.1256, 0.5641], ["O", 0.93, 0.3608, 0.7335], ["O", 0.8667, 0.44, 0.4873], ["B", 0.9467, 0.8662, 0.853], ["O", 0.6089, 0.2372, 0.5726], ["O", 0.2648, 0.2267, 0.6416], ["O", 0.5235, 0.2303, 0.4786], ["B", 0.199, 0.1525, 0.8359], ["O", 0.3599, 0.8872, 0.5627], ["B", 0.8244, 0.4734, 0.5809], ["O", 0.2583, 0.3286, 0.5882], ["B", 0.67, 0.8789, 0.9097], ["B", 0.2741, 0.6096, 0.8354], ["B", 0.4751, 0.4652, 0.7532], ["O", 0.0823, 0.445, 0.8923], ["O", 0.9679, 0.1728, 0.9677], ["O", 0.5001, 0.3187, 0.831], ["B", 0.6992, 0.5884, 0.8778], ["O", 0.9457, 0.1338, 0.4951], ["O", 0.737, 0.1749, 0.8052], ["B", 0.485, 0.7829, 0.9254], ["O", 0.1785, 0.4273, 0.4593], ["O", 0.4718, 0.7164, 0.954], ["O", 0.1524, 0.9766, 0.4687], ["O", 0.0448, 0.8657, 0.8364], ["B", 0.843, 0.0899, 0.5036], ["O", 0.1167, 0.1041, 0.4222], ["O", 0.3156, 0.5357, 0.9075], ["B", 0.8484, 0.8284, 0.9463], ["O", 0.9585, 0.916, 0.4291], ["O", 0.6549, 0.6958, 0.6129], ["O", 0.4002, 0.7824, 0.9011], ["O", 0.2124, 0.5518, 0.7462], ["B", 0.9947, 0.3603, 0.7627], ["O", 0.3474, 0.4772, 0.4825], ["O", 0.7525, 0.8605, 0.9331], ["B", 0.3779, 0.871, 0.8773], ["B", 0.0246, 0.7349, 0.9334], ["B", 0.6106, 0.7181, 0.579], ["B", 0.4783, 0.3143, 0.8674], ["B", 0.7932, 0.3387, 0.948], ["B", 0.7552, 0.508, 0.674], ["B", 0.0366, 0.7078, 0.7526], ["O", 0.2742, 0.2016, 0.9688], ["B", 0.8679, 0.9158, 0.4479], ["O", 0.2559, 0.6247, 0.8008], ["O", 0.8636, 0.405, 0.423], ["B", 0.7635, 0.5353, 0.8207], ["O", 0.8294, 0.6957, 0.5106], ["O", 0.297, 0.0139, 0.744], ["O", 0.7615, 0.1188, 0.4778], ["O", 0.7238, 0.242, 0.627], ["O", 0.794, 0.0162, 0.7681], ["B", 0.0737, 0.8298, 0.8024], ["O", 0.3368, 0.8422, 0.9894], ["O", 0.6094, 0.0961, 0.9205], ["B", 0.0691, 0.19, 0.8803]]}, "structure_after_r2scan": {"lattice_angstrom": [[12.272, 0.0, 0.0], [0.0, 12.272, 0.0], [0.0, 0.0, 37.828]], "sites_fractional": [["Ga", 0.0232, 0.0201, 0.3979], ["Ga", 0.2629, 0.2077, 0.4191], ["Ga", 0.9718, 0.4705, 0.3983], ["Ga", 0.2509, 0.7596, 0.4], ["Ga", 0.5234, 0.0043, 0.409], ["Ga", 0.76, 0.2853, 0.4061], ["Ga", 0.5121, 0.5236, 0.4034], ["Ga", 0.7294, 0.717, 0.4025], ["Sb", 0.1295, 0.3544, 0.3695], ["Sb", 0.3854, 0.121, 0.369], ["Sb", 0.1298, 0.8809, 0.3594], ["Sb", 0.3678, 0.6218, 0.3638], ["Sb", 0.6185, 0.3784, 0.3637], ["Sb", 0.8736, 0.1385, 0.3672], ["Sb", 0.6289, 0.8714, 0.3668], ["Sb", 0.8805, 0.6282, 0.3628], ["Ga", 0.0008, 0.253, 0.3244], ["Ga", 0.2599, 0.0056, 0.3238], ["Ga", 0.0034, 0.7531, 0.3226], ["Ga", 0.2407, 0.4901, 0.326], ["Ga", 0.4985, 0.2485, 0.3247], ["Ga", 0.7527, 0.0027, 0.3265], ["Ga", 0.4984, 0.7491, 0.3253], ["Ga", 0.7496, 0.5007, 0.3241], ["Sb", 0.125, 0.125, 0.2839], ["Sb", 0.375, 0.375, 0.2839], ["Sb", 0.125, 0.625, 0.2839], ["Sb", 0.375, 0.875, 0.2839], ["Sb", 0.625, 0.125, 0.2839], ["Sb", 0.875, 0.375, 0.2839], ["Sb", 0.625, 0.625, 0.2839], ["Sb", 0.875, 0.875, 0.2839], ["Ga", 0.0, 0.0, 0.2433], ["Ga", 0.25, 0.25, 0.2433], ["Ga", 0.0, 0.5, 0.2433], ["Ga", 0.25, 0.75, 0.2433], ["Ga", 0.5, 0.0, 0.2433], ["Ga", 0.75, 0.25, 0.2433], ["Ga", 0.5, 0.5, 0.2433], ["Ga", 0.75, 0.75, 0.2433], ["Sb", 0.125, 0.375, 0.2028], ["Sb", 0.375, 0.125, 0.2028], ["Sb", 0.125, 0.875, 0.2028], ["Sb", 0.375, 0.625, 0.2028], ["Sb", 0.625, 0.375, 0.2028], ["Sb", 0.875, 0.125, 0.2028], ["Sb", 0.625, 0.875, 0.2028], ["Sb", 0.875, 0.625, 0.2028], ["Ga", 0.0, 0.25, 0.1622], ["Ga", 0.25, 0.0, 0.1622], ["Ga", 0.0, 0.75, 0.1622], ["Ga", 0.25, 0.5, 0.1622], ["Ga", 0.5, 0.25, 0.1622], ["Ga", 0.75, 0.0, 0.1622], ["Ga", 0.5, 0.75, 0.1622], ["Ga", 0.75, 0.5, 0.1622], ["Sb", 0.125, 0.125, 0.1217], ["Sb", 0.375, 0.375, 0.1217], ["Sb", 0.125, 0.625, 0.1217], ["Sb", 0.375, 0.875, 0.1217], ["Sb", 0.625, 0.125, 0.1217], ["Sb", 0.875, 0.375, 0.1217], ["Sb", 0.625, 0.625, 0.1217], ["Sb", 0.875, 0.875, 0.1217], ["Ga", 0.9914, 0.0097, 0.0823], ["Ga", 0.2465, 0.2461, 0.0799], ["Ga", 0.9988, 0.5038, 0.08], ["Ga", 0.2474, 0.7497, 0.081], ["Ga", 0.5044, 0.9974, 0.0814], ["Ga", 0.7549, 0.2416, 0.0806], ["Ga", 0.5044, 0.4995, 0.0827], ["Ga", 0.7479, 0.7485, 0.0795], ["Sb", 0.1169, 0.3745, 0.0371], ["Sb", 0.3751, 0.1172, 0.0416], ["Sb", 0.1193, 0.8847, 0.0435], ["Sb", 0.3889, 0.6322, 0.0426], ["Sb", 0.6278, 0.3754, 0.0423], ["Sb", 0.8911, 0.1396, 0.0382], ["Sb", 0.625, 0.8758, 0.0373], ["Sb", 0.8777, 0.6301, 0.0368], ["Ga", 0.9927, 0.3167, 0.9821], ["Ga", 0.2679, 0.9729, 0.0025], ["Ga", 0.9793, 0.7921, 0.001], ["Ga", 0.2794, 0.4857, 0.009], ["Ga", 0.4856, 0.2628, 0.0061], ["Ga", 0.7645, 0.0041, 0.0029], ["Ga", 0.4709, 0.7819, 0.9978], ["Ga", 0.758, 0.4886, 0.0006], ["O", 0.3405, 0.5535, 0.8442], ["Ca", 0.3306, 0.9614, 0.798], ["B", 0.5246, 0.6115, 0.5299], ["O", 0.9245, 0.2893, 0.8297], ["B", 0.9618, 0.0421, 0.8865], ["B", 0.9039, 0.2379, 0.4945], ["O", 0.0389, 0.4029, 0.944], ["O", 0.0489, 0.0955, 0.8715], ["O", 0.0508, 0.2672, 0.8998], ["O", 0.7835, 0.4602, 0.5459], ["O", 0.7675, 0.7095, 0.4512], ["O", 0.2708, 0.382, 0.9351], ["O", 0.6391, 0.0899, 0.4335], ["B", 0.1825, 0.0572, 0.4536], ["O", 0.3549, 0.858, 0.4156], ["B", 0.1126, 0.6833, 0.8703], ["O", 0.1683, 0.3804, 0.6283], ["O", 0.5057, 0.5066, 0.4536], ["O", 0.2136, 0.6983, 0.8561], ["O", 0.3499, 0.3117, 0.8036], ["O", 0.1215, 0.7901, 0.7173], ["O", 0.1306, 0.4344, 0.7435], ["B", 0.8116, 0.765, 0.4788], ["B", 0.0559, 0.3745, 0.9105], ["O", 0.3674, 0.3614, 0.9889], ["O", 0.7303, 0.4298, 0.666], ["O", 0.6796, 0.0915, 0.9756], ["O", 0.3339, 0.2253, 0.746], ["B", 0.0903, 0.4993, 0.4659], ["O", 0.6451, 0.104, 0.6054], ["B", 0.2816, 0.0451, 0.8839], ["O", 0.6379, 0.6024, 0.4091], ["O", 0.978, 0.0257, 0.7309], ["O", 0.7547, 0.3859, 0.6035], ["O", 0.8179, 0.6695, 0.8028], ["B", 0.2749, 0.4939, 0.936], ["B", 0.8899, 0.04, 0.7462], ["Ca", 0.8714, 0.5995, 0.744], ["B", 0.3533, 0.5097, 0.877], ["O", 0.093, 0.7364, 0.9016], ["Ca", 0.2652, 0.742, 0.9428], ["B", 0.3091, 0.1269, 0.729], ["Ca", 0.4201, 0.0806, 0.5018], ["O", 0.258, 0.556, 0.9648], ["B", 0.7778, 0.0859, 0.7976], ["Ca", 0.6779, 0.3804, 0.7968], ["O", 0.2204, 0.0259, 0.9596], ["B", 0.6775, 0.6322, 0.6179], ["B", 0.6061, 0.1956, 0.453], ["B", 0.1543, 0.5437, 0.7421], ["B", 0.3238, 0.6007, 0.771], ["O", 0.4292, 0.5772, 0.7742], ["Ca", 0.1545, 0.9617, 0.7237], ["O", 0.8272, 0.4839, 0.7889], ["B", 0.3413, 0.2719, 0.5646], ["B", 0.6952, 0.7107, 0.5279], ["O", 0.4974, 0.6637, 0.5598], ["O", 0.5675, 0.8638, 0.9075], ["O", 0.3976, 0.8642, 0.8412], ["B", 0.2517, 0.1178, 0.944], ["O", 0.1122, 0.5921, 0.484], ["B", 0.7142, 0.3684, 0.6373], ["O", 0.6233, 0.5406, 0.7658], ["O", 0.5286, 0.27, 0.8887], ["B", 0.4315, 0.5076, 0.4801], ["O", 0.7221, 0.6216, 0.6503], ["B", 0.2688, 0.4088, 0.4574], ["B", 0.9087, 0.1745, 0.9346], ["O", 0.9318, 0.9437, 0.873], ["O", 0.9868, 0.4888, 0.4504], ["O", 0.9043, 0.0813, 0.9141], ["B", 0.9846, 0.3588, 0.8092], ["B", 0.611, 0.1443, 0.9537], ["O", 0.3186, 0.8752, 0.4778], ["O", 0.2751, 0.0721, 0.8479], ["O", 0.2454, 0.1356, 0.698], ["O", 0.8709, 0.8567, 0.4755], ["O", 0.5999, 0.1224, 0.8558], ["O", 0.8804, 0.5492, 0.6811], ["O", 0.554, 0.0691, 0.549], ["B", 0.2206, 0.2188, 0.6756], ["O", 0.5223, 0.5126, 0.7195], ["O", 0.4974, 0.3929, 0.7716], ["B", 0.6253, 0.5428, 0.7285], ["O", 0.0401, 0.6145, 0.854], ["B", 0.3075, 0.3152, 0.9615], ["B", 0.7227, 0.0365, 0.4522], ["O", 0.3174, 0.3341, 0.4372], ["O", 0.6858, 0.2721, 0.4481], ["O", 0.0692, 0.6162, 0.7411], ["O", 0.1826, 0.6796, 0.4341], ["O", 0.6979, 0.559, 0.9625], ["O", 0.7653, 0.7197, 0.8608], ["B", 0.5823, 0.1707, 0.888], ["B", 0.4498, 0.3596, 0.8018], ["O", 0.6908, 0.5968, 0.9014], ["O", 0.1537, 0.7793, 0.4883], ["B", 0.3071, 0.2365, 0.7805], ["B", 0.2557, 0.3152, 0.6226], ["O", 0.7444, 0.5352, 0.8431], ["B", 0.6181, 0.2106, 0.6149], ["O", 0.423, 0.4254, 0.8833], ["O", 0.2751, 0.1137, 0.4603], ["O", 0.1589, 0.2321, 0.8485], ["O", 0.8608, 0.2925, 0.5239], ["O", 0.3531, 0.22, 0.5374], ["O", 0.791, 0.9741, 0.4326], ["B", 0.9019, 0.4011, 0.4583], ["B", 0.9488, 0.4655, 0.6872], ["O", 0.8418, 0.3764, 0.9754], ["B", 0.4276, 0.8979, 0.5647], ["O", 0.0675, 0.7569, 0.9614], ["O", 0.7172, 0.568, 0.7109], ["O", 0.6942, 0.9562, 0.8724], ["O", 0.9973, 0.3314, 0.7741], ["O", 0.6605, 0.774, 0.555], ["O", 0.4584, 0.5377, 0.5144], ["B", 0.1034, 0.3634, 0.6574], ["B", 0.8267, 0.3971, 0.5198], ["O", 0.5043, 0.8498, 0.5821], ["O", 0.8656, 0.8425, 0.8242], ["O", 0.169, 0.9139, 0.7805], ["O", 0.9124, 0.7806, 0.9235], ["O", 0.6984, 0.0238, 0.814], ["O", 0.8851, 0.0972, 0.8161], ["O", 0.9436, 0.2966, 0.4666], ["B", 0.3812, 0.8939, 0.4482], ["O", 0.2389, 0.1614, 0.7959], ["O", 0.0309, 0.4502, 0.8229], ["B", 0.8155, 0.7473, 0.8297], ["Ca", 0.6887, 0.5383, 0.4626], ["O", 0.6257, 0.6328, 0.5135], ["O", 0.707, 0.5692, 0.5887], ["O", 0.0169, 0.4296, 0.6614], ["Ca", 0.6933, 0.9541, 0.5698], ["B", 0.1515, 0.6859, 0.4684], ["O", 0.2593, 0.126, 0.9073], ["O", 0.824, 0.0241, 0.5418], ["B", 0.7142, 0.5267, 0.9292], ["O", 0.8675, 0.8801, 0.9768], ["O", 0.0409, 0.7692, 0.776], ["B", 0.0466, 0.5019, 0.8546], ["B", 0.6641, 0.0318, 0.8483], ["O", 0.1281, 0.2801, 0.6806], ["O", 0.8335, 0.2549, 0.9254], ["O", 0.5346, 0.2182, 0.9634], ["B", 0.2062, 0.873, 0.4792], ["B", 0.864, 0.2058, 0.8159], ["O", 0.4728, 0.9563, 0.4526], ["O", 0.3151, 0.945, 0.8934], ["O", 0.7552, 0.4252, 0.9201], ["B", 0.57, 0.1314, 0.5759], ["O", 0.9493, 0.4219, 0.7215], ["O", 0.8325, 0.4452, 0.4867], ["B", 0.9507, 0.8923, 0.8419], ["O", 0.5397, 0.2352, 0.589], ["O", 0.2849, 0.2362, 0.6463], ["O", 0.5143, 0.1967, 0.4693], ["B", 0.2218, 0.158, 0.832], ["O", 0.3566, 0.9485, 0.5486], ["B", 0.7504, 0.4705, 0.5803], ["O", 0.3136, 0.3294, 0.5919], ["B", 0.6712, 0.9012, 0.9029], ["B", 0.2758, 0.6387, 0.8328], ["B", 0.5054, 0.5068, 0.7578], ["O", 0.0741, 0.4557, 0.8857], ["O", 0.9759, 0.1812, 0.9624], ["O", 0.5145, 0.3592, 0.832], ["B", 0.7321, 0.6155, 0.869], ["O", 0.9043, 0.128, 0.4939], ["O", 0.7633, 0.2149, 0.7993], ["B", 0.4931, 0.7919, 0.9209], ["O", 0.1561, 0.4128, 0.4599], ["O", 0.4935, 0.7364, 0.9516], ["O", 0.1482, 0.9644, 0.4706], ["O", 0.0525, 0.8819, 0.8283], ["B", 0.8226, 0.0647, 0.51], ["O", 0.1254, 0.1007, 0.425], ["O", 0.2953, 0.5506, 0.905], ["B", 0.8427, 0.8488, 0.9424], ["O", 0.9717, 0.9114, 0.4262], ["O", 0.6042, 0.7132, 0.6118], ["O", 0.4003, 0.7797, 0.8995], ["O", 0.2615, 0.5713, 0.7425], ["B", 0.0274, 0.3937, 0.746], ["O", 0.3239, 0.4856, 0.4762], ["O", 0.7478, 0.8822, 0.9283], ["B", 0.3743, 0.8636, 0.8746], ["B", 0.0196, 0.7571, 0.9292], ["B", 0.5649, 0.7415, 0.5776], ["B", 0.4874, 0.349, 0.8679], ["B", 0.8101, 0.3521, 0.9408], ["B", 0.7585, 0.5413, 0.6741], ["B", 0.0846, 0.7337, 0.7436], ["O", 0.2807, 0.2086, 0.9635], ["B", 0.881, 0.9148, 0.4447], ["O", 0.27, 0.6587, 0.7976], ["O", 0.8476, 0.4034, 0.4228], ["B", 0.7976, 0.561, 0.8115], ["O", 0.7935, 0.7292, 0.513], ["O", 0.3289, 0.0287, 0.7412], ["O", 0.73, 0.0518, 0.4874], ["O", 0.6575, 0.2715, 0.6413], ["O", 0.796, 0.0527, 0.7604], ["B", 0.0878, 0.8555, 0.7943], ["O", 0.3405, 0.8503, 0.9865], ["O", 0.6175, 0.1204, 0.9174], ["B", 0.0854, 0.2, 0.8742]]}, "definitions": "The barrier for holes is the channel's valence edge less the insulator's, and that for electrons is the insulator's conduction edge less the channel's. By our own rule, the glass's valence edge passes over one filled level for every 20 anions, which in oxides usually puts it 0.2 to 0.7 eV under the highest, and with nitrogen can put it further. Its conduction edge passes over up to as many empty levels that are spread over fewer than ten atoms.", "run_times": ["r²SCAN and HSE06 on the channel's crystal in our DFT code (8 atoms): 64 s on 16 vCPUs (AMD EPYC).", "melt, quench and vibrations of the glass with PET-MAD, 6 runs (130 atoms): 1,151 to 3,018 s each on 4 vCPUs (AMD EPYC, Intel Xeon).", "r²SCAN relaxation of the glass in our DFT code, 6 runs (130 atoms): 598 to 2,719 s each on 16 vCPUs (AMD EPYC, Intel Xeon).", "levels of the glass in our DFT code, once with HSE06 and twice with dielectric-dependent PBE0, 6 runs (130 atoms): 242 to 724 s each on 16 vCPUs (AMD EPYC, Intel Xeon).", "melt and quench of the insulator on the channel with PET-MAD, 10 runs (296 atoms): 656 to 1,922 s each on 16 vCPUs (AMD EPYC, Intel Xeon).", "r²SCAN relaxation of the stack in our DFT code, 10 runs (296 atoms): 327 to 1,690 s each on 16 vCPUs (AMD EPYC, Intel Xeon)."]}